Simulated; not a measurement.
{"material": "LaNi2Sn2", "space_group": "I4/mmm (139)", "method": "Plane-wave PAW DFT in our DFT code, on a perfect, fully ordered crystal, which may really be disordered, or stable only at another pressure or temperature. The main method, r²SCAN, relaxed it at 0 K within its space group, and searched its primitive cell for a lower electronic or magnetic state. Its Fermi surface is in r²SCAN, PBEsol, LAK (the meta-GGA of Lebeda, Aschebrock and Kümmel), HSE06 and r²SCAN with spin–orbit coupling, all from that structure and any moments, with no further search. Spin–orbit coupling is left out unless it's named. The interpolated bands were cut into sheets at a row of energies, for a thermal mean at 295 K, and Chambers's formula was summed over the electrons' semiclassical orbits on them, without magnetic breakdown. Except in any section on phonons, the scattering isn't calculated. Every state is assumed to have either the same mean free path λ or the same relaxation time, whose size then cancels from the weak-field Hall coefficient. In r²SCAN, PBEsol, LAK, HSE06 and r²SCAN with spin–orbit coupling the sheets are the program's coarser ones, since the run with the usual ones failed. The Hall tensors for assumed scattering in r²SCAN, PBEsol, LAK, HSE06 and r²SCAN with spin–orbit coupling, at 295 K, and any bands' parts of them, come instead from further runs, in which our own code summed the weak-field limit of Chambers's formula over the sheets' triangles, with no orbits. Those sheets were cut at the usual accuracy, though in PBEsol, LAK, HSE06 and r²SCAN with spin–orbit coupling without the program's optional refinement.", "definitions": "The Hall tensor R is that of E = (R B) × J, and is negative for electrons. Its mean is a third of its trace. The Hall density is 1/|eR|, from that mean, and counts the carriers only for a single round pocket. ρλ is the resistivity times an equal path, and its mean is that of the mean conductivity. The Hall mobility is the size of the mean R over the mean resistivity, so in an anisotropic metal it mixes directions. It's left out where the anisotropy is extreme, or puts it above the mobility for every choice of axes. The ballistic conductance is per area of the named plane. x lies along a, y in the plane of a and b, and z at right angles to both.", "tests": "Our tests, as shares of a Hall tensor's largest component (or of 0.5e-10 m³/C, if that is more), for assumed scattering: in the main method, finer meshes and sheets moved about 4,000 metals' tensors at 0 K by a median 0.3%, about one in 100 by over 10%, and the worst by 56%. Our own sum over the triangles stands in for the orbits where the usual sheets failed, where ρλ differs over tenfold between directions, or where the tensors at 0 and 295 K lie very far apart. In PBEsol, VASP with BoltzTraP2 repeated 131 cells of up to 8 atoms within a median 2.5% for equal paths and 5% for equal times, though a tenth were over about 20% off, and the worst 73%. The finer settings moved the mean transverse magnetoresistance at 100 T nm by a median 0.3% of itself and up to 20%, where it's over 0.001%. HSE06's k-mesh is twice as coarse as the others', and neither it nor the phonons' meshes were tested.", "lab_check": "Our Hall coefficients missed their lab check, which was fixed beforehand for equal paths. In 15 nonmagnetic compounds at room temperature, two of them silicides and none an aluminide, the main method's differed from the measured ones by a median 59%, with one sign wrong, and 5 of 14 elements' signs were wrong too. For equal times the compounds' differed by 57%, with no sign wrong. With the phonons' own scattering they differed by 39%, with no sign wrong, in the 14 that gave a value. Most of the measurements are of films or were read off figures, and three doubtful ones were left out. Other studies of three of our worst misses, which we looked for only afterwards, differ from those used by up to tenfold and lie nearer to ours, so these figures may overstate our errors up to twofold.", "series": ["Crystals in I4/mmm with 1 La, 2 Ni and 2 X in the primitive cell: Hall coefficients"], "doubts": ["Some of these results are doubtful; see the notes after them."], "with_the_phonons'_scattering": "Its phonons weren't calculated, so its stability is unchecked too.", "Hall_coefficient_at_295_K_for_assumed_scattering_1e-10_m3_C": {"r²SCAN": {"equal_mean_free_paths": {"field along a": 2.43, "field along c": -0.021, "mean": 1.61}, "equal_relaxation_times": {"field along a": 2.73, "field along c": -0.907, "mean": 1.52}}, "PBEsol": {"equal_mean_free_paths": {"field along a": 2.33, "field along c": 0.011, "mean": 1.56}, "equal_relaxation_times": {"field along a": 2.67, "field along c": -0.944, "mean": 1.47}}, "LAK": {"equal_mean_free_paths": {"field along a": 2.35, "field along c": 0.187, "mean": 1.63}, "equal_relaxation_times": {"field along a": 2.68, "field along c": -0.718, "mean": 1.55}}, "HSE06": {"equal_mean_free_paths": {"field along a": 2.2, "field along c": -1.13, "mean": 1.09}, "equal_relaxation_times": {"field along a": 2.63, "field along c": -1.09, "mean": 1.39}}, "r²SCAN with spin–orbit coupling": {"equal_mean_free_paths": {"field along a": 2.39, "field along c": -0.085, "mean": 1.56}, "equal_relaxation_times": {"field along a": 2.69, "field along c": -0.968, "mean": 1.47}}}, "its_mean_for_equal_paths": {"sign": "All 5 methods with a value have it positive, though they share that assumption.", "range_across_methods_1e-10_m3_C": 0.54, "as_percent_of_their_mean_size": 36.0}, "from_that_mean": {"r²SCAN": {"sign": "as of holes", "Hall_density_1e22_per_cm3": 3.87, "Hall_density_per_atom": 0.805, "Hall_mobility_for_each_nm_of_path_cm2_V_s": 1.31}, "PBEsol": {"sign": "as of holes", "Hall_density_1e22_per_cm3": 4.01, "Hall_density_per_atom": 0.835, "Hall_mobility_for_each_nm_of_path_cm2_V_s": 1.28}, "LAK": {"sign": "as of holes", "Hall_density_1e22_per_cm3": 3.84, "Hall_density_per_atom": 0.8, "Hall_mobility_for_each_nm_of_path_cm2_V_s": 1.32}, "HSE06": {"sign": "as of holes", "Hall_density_1e22_per_cm3": 5.73, "Hall_density_per_atom": 1.19, "Hall_mobility_for_each_nm_of_path_cm2_V_s": 0.863}, "r²SCAN with spin–orbit coupling": {"sign": "as of holes", "Hall_density_1e22_per_cm3": 3.99, "Hall_density_per_atom": 0.832, "Hall_mobility_for_each_nm_of_path_cm2_V_s": 1.26}}, "by_band_in_r²SCAN_for_equal_paths": {"about": "The bands near the Fermi level, upwards in energy, but for those with next to no part. Two that a screw axis sticks together on a face of the zone count as one.", "bands": [{"percent_of_the_conductivity": 0.1, "part_of_the_mean_Hall_coefficient_1e-10_m3_C": 0.069}, {"percent_of_the_conductivity": 32.7, "part_of_the_mean_Hall_coefficient_1e-10_m3_C": 2.34}, {"percent_of_the_conductivity": 43.2, "part_of_the_mean_Hall_coefficient_1e-10_m3_C": -0.067}, {"percent_of_the_conductivity": 24.0, "part_of_the_mean_Hall_coefficient_1e-10_m3_C": -0.728}]}, "magnetoresistance": {"about": "The rise of the resistivity in a field, in % and to no finer than 0.001, for equal paths. It depends only on the field times the path. A mean is over fields and currents along x, y and z. These values have no lab check.", "transverse_mean": {"r²SCAN": {"100 T nm": 0.99, "1000 T nm": 21.0}, "PBEsol": {"100 T nm": 1.0, "1000 T nm": 22.0}, "LAK": {"100 T nm": 0.95, "1000 T nm": 21.0}, "HSE06": {"100 T nm": 1.1, "1000 T nm": 19.0}, "r²SCAN with spin–orbit coupling": {"100 T nm": 0.89, "1000 T nm": 21.0}}, "longitudinal_mean": {"r²SCAN": {"100 T nm": 0.37, "1000 T nm": 8.3}, "PBEsol": {"100 T nm": 0.42, "1000 T nm": 9.4}, "LAK": {"100 T nm": 0.36, "1000 T nm": 8.6}, "HSE06": {"100 T nm": 0.44, "1000 T nm": 8.4}, "r²SCAN with spin–orbit coupling": {"100 T nm": 0.33, "1000 T nm": 8.2}}, "in_r²SCAN_at_100_T_nm": {"field along x": {"current along x": 0.35, "current along y": 0.51, "current along z": 1.9}, "field along y": {"current along x": 0.51, "current along y": 0.35, "current along z": 1.9}, "field along z": {"current along x": 0.56, "current along y": 0.56, "current along z": 0.4}}}, "Fermi_surface": {"r²SCAN": {"rho_lambda_1e-16_ohm_m2": {"along a": 13.5, "along c": 10.6, "mean": 12.4}, "mean_speed_1e5_m_s": 5.31, "ballistic_conductance_1e15_S_m2": {"(001)": 0.641, "(100)": 0.56, "(110)": 0.554, "(101)": 0.604, "(111)": 0.577}}, "PBEsol": {"rho_lambda_1e-16_ohm_m2": {"along a": 13.4, "along c": 10.2, "mean": 12.1}, "mean_speed_1e5_m_s": 4.97, "ballistic_conductance_1e15_S_m2": {"(001)": 0.66, "(100)": 0.567, "(110)": 0.56, "(101)": 0.612, "(111)": 0.584}}, "LAK": {"rho_lambda_1e-16_ohm_m2": {"along a": 13.4, "along c": 10.7, "mean": 12.3}, "mean_speed_1e5_m_s": 5.39, "ballistic_conductance_1e15_S_m2": {"(001)": 0.637, "(100)": 0.564, "(110)": 0.557, "(101)": 0.606, "(111)": 0.579}}, "HSE06": {"rho_lambda_1e-16_ohm_m2": {"along a": 14.4, "along c": 10.1, "mean": 12.6}, "mean_speed_1e5_m_s": 7.21, "ballistic_conductance_1e15_S_m2": {"(001)": 0.668, "(100)": 0.534, "(110)": 0.531, "(101)": 0.583, "(111)": 0.554}}, "r²SCAN with spin–orbit coupling": {"rho_lambda_1e-16_ohm_m2": {"along a": 13.5, "along c": 10.7, "mean": 12.4}, "mean_speed_1e5_m_s": 5.25, "ballistic_conductance_1e15_S_m2": {"(001)": 0.633, "(100)": 0.558, "(110)": 0.552, "(101)": 0.601, "(111)": 0.575}}}, "at_0_K": {"Hall_coefficient_1e-10_m3_C": {"r²SCAN": {"equal_mean_free_paths": {"field along a": 2.91, "field along c": 0.328, "mean": 2.05}, "equal_relaxation_times": {"field along a": 2.79, "field along c": -0.82, "mean": 1.59}}}, "largest_change_of_a_component_with_finer_meshes_and_sheets_in_r²SCAN": {"equal_mean_free_paths": {"1e-10_m3_C": 0.007, "percent_of_the_largest_component": 0.2}, "equal_relaxation_times": {"1e-10_m3_C": 0.003, "percent_of_the_largest_component": 0.1}}}, "copper_calculated_likewise": {"Hall_coefficient_at_295_K_1e-10_m3_C": {"with_the_phonons'_scattering": {"r²SCAN": -0.399, "PBEsol": -0.389, "RPBE": -0.477}, "equal_mean_free_paths": {"r²SCAN": -0.357, "PBEsol": -0.358, "LAK": -0.35, "HSE06": -0.375}, "equal_relaxation_times": {"r²SCAN": -0.452, "PBEsol": -0.453, "LAK": -0.444, "HSE06": -0.472}}, "transverse_magnetoresistance_at_100_T_nm_percent": {"r²SCAN": 0.027, "PBEsol": 0.027, "LAK": 0.027, "HSE06": 0.028}}, "structure_in_r²SCAN": {"conventional_cell": {"lengths_A": [4.4653, 4.4653, 10.4458], "angles_deg": [90.0, 90.0, 90.0]}, "primitive_vectors_A": [[-2.2326, 2.2326, 5.2229], [2.2326, -2.2326, 5.2229], [2.2326, 2.2326, -5.2229]], "fractional_sites": [["La", 0.0, 0.0, 0.0], ["Ni", 0.75, 0.25, 0.5], ["Ni", 0.25, 0.75, 0.5], ["Sn", 0.3603, 0.3603, 0.0], ["Sn", 0.6397, 0.6397, 0.0]]}, "notes_on_the_results": {"doubts": ["In HSE06 the program warned of a possible lower state, with a gap or unpaired spins, though true metals can get that warning too. None was searched for."]}, "run_times": ["r²SCAN relaxation of the crystal, with a search for lower electronic states, in our DFT code (5 atoms): 311 s on 32 vCPUs (AMD EPYC).", "r²SCAN Fermi sheets at 295 K, with their orbits in a magnetic field, in our DFT code, in which at least one calculation stopped for want of memory: 107 s on 16 vCPUs (Intel Xeon).", "r²SCAN Fermi sheets at 295 K, with their orbits in a magnetic field, in our DFT code (5 atoms): 50 s on 16 vCPUs (AMD EPYC).", "r²SCAN Fermi sheets at 0 K, with their orbits in a magnetic field, in our DFT code, 2 runs (5 atoms): 51 to 122 s each on 16 vCPUs (Intel Xeon).", "PBEsol Fermi sheets at 295 K, with their orbits in a magnetic field, in our DFT code, in which at least one calculation stopped for want of memory: 90 s on 16 vCPUs (Intel Xeon).", "PBEsol Fermi sheets at 295 K, with their orbits in a magnetic field, in our DFT code (5 atoms): 47 s on 16 vCPUs (Intel Xeon).", "LAK Fermi sheets at 295 K, with their orbits in a magnetic field, in our DFT code, in which at least one calculation stopped for want of memory: 72 s on 16 vCPUs (Intel Xeon).", "LAK Fermi sheets at 295 K, with their orbits in a magnetic field, in our DFT code (5 atoms): 101 s on 16 vCPUs (Intel Xeon).", "HSE06 Fermi sheets at 295 K, with their orbits in a magnetic field, in our DFT code, in which at least one calculation stopped for want of memory: 62 s on 16 vCPUs (AMD EPYC).", "HSE06 Fermi sheets at 295 K, with their orbits in a magnetic field, in our DFT code (5 atoms): 54 s on 16 vCPUs (AMD EPYC).", "r²SCAN with spin–orbit coupling Fermi sheets at 295 K, with their orbits in a magnetic field, in our DFT code, in which at least one calculation stopped for want of memory: 101 s on 16 vCPUs (AMD EPYC).", "r²SCAN with spin–orbit coupling Fermi sheets at 295 K, with their orbits in a magnetic field, in our DFT code (5 atoms): 46 s on 16 vCPUs (AMD EPYC).", "r²SCAN Fermi sheets at 295 K, for the sum over their triangles, in our DFT code (5 atoms): 288 s on 16 vCPUs (Intel Xeon).", "PBEsol Fermi sheets at 295 K, for the sum over their triangles, in our DFT code (5 atoms): 27 s on 16 vCPUs (AMD EPYC).", "LAK Fermi sheets at 295 K, for the sum over their triangles, in our DFT code (5 atoms): 47 s on 16 vCPUs (AMD EPYC).", "HSE06 Fermi sheets at 295 K, for the sum over their triangles, in our DFT code (5 atoms): 45 s on 16 vCPUs (AMD EPYC).", "r²SCAN with spin–orbit coupling Fermi sheets at 295 K, for the sum over their triangles, in our DFT code (5 atoms): 59 s on 16 vCPUs (AMD EPYC)."]}